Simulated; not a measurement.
{"material": "amorphous Si₈₃Ca₁₇ oxide", "nominal_atomic_percent": {"Ca": 6.01, "O": 64.66, "Si": 29.33}, "how_its_cells_were_made": "The learned potential PET-MAD-S 1.6 cooled 6 melts of about 99 atoms (starting temperature 3900 to 4400 K) at 85 to 97 K/ps, with its pressure corrected to DFT's, to 45% of their starting temperature, and then to 300 K in a few ps. VASP, in r²SCAN+rVV10 without spin, then relaxed each glass's atoms and volume at 0 K. Springs kept the hot anions from pairing. So fast a quench leaves more disorder than a real glass has, and the composition may really crystallise or unmix.", "cell": "Number 1 of 6. One cell's values scatter about the glass's.", "atoms_in_the_cell": {"Ca": 6, "O": 64, "Si": 29}, "structure": {"method": "A learned potential's quench, last relaxed in r²SCAN+rVV10 by our DFT code.", "cubic_cell_side_angstrom": 11.258, "positions_angstrom": {"Ca": [[11.25, 4.54, 4.02], [3.64, 0.4, 8.98], [6.37, 0.23, 7.2], [2.28, 2.05, 6.15], [9.26, 8.31, 7.48], [3.21, 6.48, 5.75]], "O": [[7.6, 10.79, 10.05], [6.57, 4.21, 7.83], [0.82, 7.19, 6.76], [7.94, 8.83, 0.98], [6.41, 3.72, 10.34], [1.36, 4.06, 10.7], [0.66, 0.1, 1.41], [1.62, 8.26, 4.61], [2.53, 1.66, 10.35], [8.64, 5.88, 7.79], [0.3, 10.39, 9.61], [3.92, 3.59, 3.39], [0.0, 2.19, 9.54], [11.15, 5.52, 8.38], [6.63, 3.19, 4.02], [5.74, 3.57, 1.59], [8.22, 4.0, 0.94], [8.56, 9.81, 3.86], [2.27, 9.35, 6.67], [0.29, 2.42, 4.87], [7.16, 8.25, 9.83], [10.52, 8.61, 5.29], [0.44, 8.86, 0.49], [2.51, 5.98, 8.26], [6.48, 10.99, 5.11], [5.61, 5.57, 3.42], [4.04, 0.13, 6.69], [10.53, 11.2, 4.97], [9.72, 3.36, 7.75], [5.66, 7.53, 1.6], [7.91, 4.64, 5.68], [3.43, 4.31, 6.46], [6.32, 6.61, 6.65], [8.85, 2.12, 5.08], [8.6, 6.52, 0.15], [6.62, 8.33, 4.67], [10.93, 9.5, 2.89], [5.61, 9.69, 0.14], [8.63, 1.84, 9.59], [3.55, 5.77, 1.9], [5.42, 1.91, 8.54], [4.68, 8.64, 6.4], [9.21, 4.19, 3.53], [5.34, 10.15, 8.84], [2.25, 9.36, 2.26], [10.68, 5.09, 0.99], [11.06, 2.53, 0.9], [1.53, 4.02, 2.12], [3.92, 7.67, 3.61], [3.49, 10.09, 4.48], [1.96, 3.31, 8.27], [11.21, 9.59, 7.27], [7.15, 1.61, 0.47], [9.41, 4.55, 10.0], [7.32, 9.07, 7.1], [2.1, 5.38, 4.16], [10.13, 0.62, 7.84], [9.71, 8.5, 10.04], [6.23, 9.94, 2.68], [0.87, 7.77, 9.39], [10.02, 1.28, 2.89], [4.29, 4.29, 9.07], [1.53, 0.58, 7.68], [9.51, 0.44, 0.42]], "Si": [[6.95, 9.87, 4.14], [9.21, 5.04, 0.26], [10.09, 9.8, 4.24], [0.57, 3.93, 0.82], [1.04, 6.63, 8.27], [0.26, 10.99, 8.06], [6.35, 9.0, 1.4], [0.76, 9.79, 1.76], [9.94, 2.01, 8.66], [1.53, 2.7, 9.76], [8.21, 0.83, 10.79], [4.74, 6.68, 2.58], [7.27, 5.33, 6.96], [2.8, 4.7, 2.9], [10.26, 1.5, 4.49], [8.17, 3.53, 4.51], [6.87, 3.21, 0.52], [5.51, 3.94, 3.14], [6.35, 9.71, 9.95], [0.83, 8.71, 6.07], [6.27, 8.22, 6.25], [3.1, 4.45, 8.0], [2.8, 8.87, 3.68], [5.66, 3.43, 8.94], [0.04, 8.92, 10.2], [8.37, 8.02, 10.91], [10.62, 1.08, 1.41], [9.71, 4.82, 8.47], [3.68, 9.96, 6.11]]}}, "density": {"method": "The volume that VASP's r²SCAN+rVV10 gave after the learned potential's quench.", "known_error": "It was 4% from the measured density (root mean square) in 45 oxide glasses and dense films.", "g_per_cm3": 2.42}, "thermal_conductivity": {"method": "Calculated by the harmonic theory of Allen and Feldman, in r²SCAN+rVV10 without spin, by our plane-wave PAW DFT code. That relaxed the cell's atoms again at its volume, to 0.003 eV/Å, and found its force constants by perturbation theory, at 500 eV and Γ. They were interpolated to 4×4×4 wavevectors, with the long-ranged forces of the Born charges. A mode's diffusivity sums its couplings to the others by the heat flux, and we gave that sum's delta function a Gaussian's standard deviation of 1.4 meV, which is four spacings of the lower half of the modes. The modes have Bose–Einstein statistics, and the structure is frozen at every temperature. Anharmonicity, the long free paths of sound waves, any electrons' heat and a film's interfaces are left out.", "known_error": "It usually reads low, and it failed its check on films. For about 55 bulk oxide glasses at room temperature, it gave a median 0.8 of the measured value, and 0.65 to 1.1 for eight in ten. About a quarter of those were measured as diffusivities, which we multiplied by our own heat capacities. For 19 oxide and nitride films the median was 0.8 too, but that range was 0.5 to 1.6, and it predicted the changes between one laboratory's films no better than assuming none. In–Zn and In–Ga–Zn oxides read 0.45 to 0.75, and no oxide of Hf or Zr could be checked. Other temperatures are nearly unchecked, and the cold values can be much lower still, as Si₃N₄'s was at 100 K.", "at_300_k_w_per_m_k": 0.876, "along_x_y_and_z_at_300_k_w_per_m_k": [0.937, 0.851, 0.841], "by_temperature_w_per_m_k": {"100 K": 0.44, "150 K": 0.609, "200 K": 0.727, "250 K": 0.812, "300 K": 0.876, "400 K": 0.964, "500 K": 1.02, "600 K": 1.06}}, "dielectric_response": {"method": "Perturbation theory in r²SCAN+rVV10 by our DFT code, on a shifted 2×2×2 mesh, with the ions' part from the harmonic modes at Γ. One soft mode can dominate that part in a cell.", "known_error": "These weren't themselves checked against measurements. In 356 oxide cells both constants were a median 2% above those of a method in VASP, whose static constant erred by about 25% against measured oxides. That one was 1.6 to 1.8 times too high for five of nine films with much La or Zr, and only 0.4 to 0.6 of the four highest measured constants, those of Nb₂O₅, SrTa₂O₆, LaLuO₃ and a bismuth borate.", "electronic_dielectric_constant": 2.31, "static_dielectric_constant": 5.87, "mean_born_charges_e": {"Ca": 2.32, "O": -1.66, "Si": 3.19}}, "run_times": ["r²SCAN+rVV10 relaxation, perturbation theory with a field and Allen–Feldman sums in our DFT code (99 atoms): 361 s on 16 vCPUs (AMD EPYC)."]}